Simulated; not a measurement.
{"formula": "Sm2Sn2O7", "space_group": "Fd-3m", "property": "large polarons", "method": {"name": "r²SCAN, by Fröhlich's model and Feynman's solution of it, from the band masses, the Born charges and the vibrations at Γ", "program": "our DFT code", "known_error": "In our tests on six simple semiconductors and halides, the electrons' coupling lay within 20% of the value that follows from measurements in five (listed by Devreese, arXiv:cond-mat/0004497) and was half of it in CuCl (whose measured phonon we took from memory), and holes, edges of d or f bands and compounds of Pb, Bi or Po weren't tested; none of those tests used our PAW files with 4f in the core."}, "notes": ["Spin–orbit coupling is left out. Where an edge is made of the levels of Sn, other than s levels, it can change that carrier's mass severalfold, and the other values change with the mass.", "With 4f held in the core, the band edges are those of the other electrons, and the real crystal may have a 4f level between them.", "Masses are in electron masses, at the polar phonons' energy from each band edge, and α is the Fröhlich coupling. The model leaves out short-range forces, which can trap a carrier whatever its α.", "The remaining notes are on the crystal's structure and ground state.", "Sm is calculated as trivalent, with its 4f electrons held in the core, so their moment and levels are left out. Its PAW file is pslibrary's, regenerated with an added f projector that was set by agreement with VASP.", "Sm's empty 4f level may really lie below the conduction band, and narrow the gap.", "The gap in r²SCAN is usually too narrow, unless a real 4f level lies inside it.", "The ground state's values with spin–orbit coupling are our DFT code's without it, plus the changes that VASP finds in r²SCAN, since our DFT code can't add it with our PAW files that hold 4f electrons in the core."], "structure": {"origin_choice": 2, "cell": {"a": 10.526}, "sites": [["Sm", "16c", 0, 0, 0], ["Sn", "16d", 0.5, 0.5, 0.5], ["O", "8a", 0.125, 0.125, 0.125], ["O", "48f", 0.4154, 0.125, 0.125]], "relaxed_in": "r²SCAN", "starting_structure": "a calculated one from the Materials Project"}, "values": {"electron_frohlich_coupling": 1.7, "electron_polaron_binding_meV": 105, "electron_polaron_mass_m_e": 0.48, "hole_frohlich_coupling": 3.66, "hole_polaron_binding_meV": 233, "hole_polaron_mass_m_e": 4.6, "mean_longitudinal_polar_phonon_meV": 60}, "ground_state": {"method": "r²SCAN", "program": "our DFT code", "energy_above_hull_meV_per_atom": 0, "magnetic_order_without_4f_moments": "none"}, "notes_on_the_results": {"notes": ["ε∞ is 4.11 and ε₀ is 17.5, and 1/ε∞ − 1/ε₀, as a mean over directions, is 0.186. The longitudinal polar modes that screen most lie between 29 and 84 meV.", "Electrons, at Γ: the conductivity mass is 0.35, and α uses ⟨√m⟩² = 0.35. Summed over the polar modes, α is 1.70, and with a mean phonon of 60 meV the length √(ħ/2mω) is 13.4 Å. The polaron is bound by 105 meV, and its mass is 0.48.", "Holes, at Γ: the conductivity mass is 1.9, and α uses ⟨√m⟩² = 1.6, over 3 bands. Summed over the polar modes, α is 3.66, and with a mean phonon of 60 meV the length √(ħ/2mω) is 6.2 Å. The polaron is bound by 233 meV, and its mass is 4.6. The bands' mixing, which is left out, would make the polaron heavier. By direction and band, the masses run from about 0.42 to 3.7 or more, so one mass stands for them only roughly."]}, "run_times": {"this_property": ["Our DFT code, r²SCAN DFPT Γ-point phonons, permittivity and Born charges with their ground state (22 atoms, 3×3×3 k-mesh, 4×4×4 k-mesh for the field's response in a reduced basis): 3.5 min on 16 vCPUs (AMD EPYC).", "Our DFT code, r²SCAN single point with band energies (22 atoms, 3×3×3 k-mesh, bands at 49 k-points): 9 s on 16 vCPUs (AMD EPYC).", "Together these used 59 vCPU-minutes."]}}